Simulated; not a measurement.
{"material": "amorphous Al₀.₈La₀.₂O₁.₀₉N₀.₂₇ on 4H-SiC", "family": "amorphous insulators on GaN and silicon carbide", "design": {"channel": "4H-SiC", "host": "Al", "guest": "La", "share": 0.2, "nitrogen": 0.2}, "what": "one cell of amorphous Al₀.₈La₀.₂O₁.₀₉N₀.₂₇", "formula": "Al40La10N14O54", "method": "Quenched from the melt with the learned potential PET-MAD, which also gave the vibrations, and relaxed with its cell in r²SCAN (our DFT code). The gap with vibrations is from one snapshot, so its difference from the gap at rest is noisy. A gap is at Γ. It passes over one filled level for every 20 anions, and up to as many empty ones that are spread over fewer than ten atoms. Our DFT code is version 0.2.0, and VASP is version 6.6.1, in our patched build r10. PET-MAD gives forces in two ways, as the gradient of its energy and by a quicker direct prediction, which needn't agree with it. This cell was quenched with the gradient, and the glasses in the method's own check against measurements with the direct forces. The optical permittivity is from r²SCAN in VASP.", "check_against_measurements": {"summary": "Barriers for holes were compared with 18 photoemission values from three groups, mostly of simple oxides on GaN. A change of insulator within one group's values was 0.63 eV off, against 1.03 eV for predicting no change, but among the metal oxides alone it was hardly better than predicting no change. Barriers for electrons failed the same check (1.6 eV off, no better than no change), and oxynitrides, the interface's own dipole and the other properties are unchecked.", "properties": {"barrier for holes": {"bar": "missed, with an error in a change of 0.63 eV, where 0.5 was allowed and predicting no change gives 1.03", "least_change_taken_as_resolved": "0.65 eV"}}, "failed": {"barrier for electrons": "an error in a change of 1.63 eV, against a bar of 0.50 and 1.60 for predicting no change"}}, "known_limit": "Against 12 measured cases on GaN and SiC, ten of this method's conduction edges were within about 0.8 eV, as often high as low. MgO's was about 3 eV too low, and that of an oxide of Al and Ti 1.5 eV too high. So a change in the barrier for electrons between insulators was no better than predicting none.", "caveats": ["By our own rule, a cell is partly crystallised if its cations' strongest Bragg peak is over half a perfect crystal's. Glassy ones have 0.15 to 0.4 of it, and some lie between.", "The hybrid's gaps of these glasses can miss those of real films by about 2 eV either way. Silica's is 9.9 eV against a measured 8.9 (Afanas'ev and Stesmans, 2000), and MgO's barriers on GaN are 2.3 eV for holes and 0.1 for electrons, against a measured 1.2 and 2.8 (Supardan and colleagues, 2019)."], "quench_ps": 13.8, "partly_crystallised": false, "density_g_cm3": 3.78, "optical_permittivity_zz": 3.273, "gap_ev": {"r2scan": 3.794, "hse06": 4.71, "dielectric_dependent_pbe0": 5.924, "dielectric_dependent_pbe0_with_vibrations": 5.672}, "cations": {"Al": {"anions_around": 4.05, "median_bond_angstrom": 1.806}, "La": {"anions_around": 7.1, "median_bond_angstrom": 2.546}}, "largest_force_left_ev_angstrom": 0.045, "structure_from_learned_potential": {"lattice_angstrom": [[11.588, 0.0, 0.0], [0.0, 11.588, 0.0], [0.0, 0.0, 11.588]], "sites_fractional": [["O", 0.4897, 0.5225, 0.5411], ["Al", 0.1775, 0.7788, 0.5615], ["O", 0.3182, 0.3767, 0.4483], ["O", 0.4224, 0.0638, 0.5418], ["Al", 0.6218, 0.5509, 0.2586], ["O", 0.0121, 0.2307, 0.4749], ["Al", 0.6627, 0.2052, 0.4262], ["La", 0.4542, 0.9132, 0.6916], ["O", 0.6965, 0.4268, 0.6668], ["Al", 0.4562, 0.425, 0.1565], ["O", 0.589, 0.7695, 0.9947], ["O", 0.5326, 0.1478, 0.1877], ["N", 0.9925, 0.9716, 0.5709], ["La", 0.7561, 0.8844, 0.9539], ["O", 0.8893, 0.5441, 0.0715], ["O", 0.0512, 0.1341, 0.0453], ["O", 0.4306, 0.7253, 0.3985], ["O", 0.7108, 0.6048, 0.3671], ["Al", 0.5961, 0.5408, 0.6557], ["Al", 0.7998, 0.09, 0.2841], ["O", 0.6405, 0.8733, 0.5747], ["O", 0.6188, 0.2749, 0.87], ["O", 0.0259, 0.5502, 0.8804], ["O", 0.463, 0.306, 0.0442], ["O", 0.3824, 0.7767, 0.8628], ["Al", 0.4637, 0.4041, 0.4425], ["Al", 0.0386, 0.4786, 0.2358], ["La", 0.6681, 0.255, 0.0635], ["Al", 0.9903, 0.8826, 0.7047], ["Al", 0.2977, 0.9491, 0.1948], ["O", 0.7571, 0.702, 0.1401], ["Al", 0.1423, 0.6539, 0.8608], ["N", 0.6633, 0.0543, 0.3754], ["Al", 0.0842, 0.0976, 0.5423], ["Al", 0.2123, 0.4791, 0.4689], ["O", 0.1171, 0.4788, 0.101], ["N", 0.2811, 0.0999, 0.1457], ["Al", 0.7351, 0.5711, 0.0563], ["O", 0.0285, 0.9778, 0.8185], ["Al", 0.1498, 0.5636, 0.658], ["N", 0.9989, 0.6383, 0.2591], ["N", 0.5164, 0.5636, 0.7972], ["O", 0.3938, 0.981, 0.3202], ["Al", 0.482, 0.1814, 0.6092], ["O", 0.3527, 0.321, 0.2229], ["Al", 0.9985, 0.4649, 0.0024], ["O", 0.9133, 0.0129, 0.343], ["Al", 0.9541, 0.2277, 0.1128], ["N", 0.2024, 0.931, 0.9764], ["Al", 0.5374, 0.7992, 0.1264], ["Al", 0.311, 0.8065, 0.992], ["O", 0.6056, 0.9072, 0.2041], ["O", 0.8646, 0.4106, 0.473], ["O", 0.7772, 0.2428, 0.3303], ["N", 0.1251, 0.7884, 0.7287], ["Al", 0.388, 0.7048, 0.255], ["Al", 0.2559, 0.1604, 0.7501], ["O", 0.7317, 0.6136, 0.9092], ["O", 0.9987, 0.6018, 0.6368], ["O", 0.3708, 0.5288, 0.0862], ["O", 0.6297, 0.8055, 0.7935], ["O", 0.8414, 0.8093, 0.4494], ["Al", 0.5954, 0.6787, 0.8741], ["La", 0.8597, 0.542, 0.7641], ["O", 0.5817, 0.1011, 0.695], ["N", 0.2475, 0.5667, 0.7832], ["O", 0.1556, 0.8635, 0.21], ["La", 0.7787, 0.0246, 0.5867], ["La", 0.9833, 0.1741, 0.8393], ["O", 0.3829, 0.2417, 0.7082], ["Al", 0.392, 0.6509, 0.5215], ["Al", 0.1234, 0.7328, 0.2936], ["Al", 0.663, 0.1388, 0.8188], ["N", 0.9875, 0.3226, 0.2364], ["N", 0.6361, 0.4666, 0.1225], ["O", 0.2279, 0.188, 0.8976], ["La", 0.8981, 0.6151, 0.452], ["O", 0.082, 0.7941, 0.431], ["O", 0.2865, 0.8773, 0.5358], ["Al", 0.9116, 0.3037, 0.3743], ["Al", 0.7137, 0.7846, 0.672], ["O", 0.9225, 0.3411, 0.6904], ["Al", 0.1028, 0.8362, 0.0616], ["Al", 0.5422, 0.0265, 0.276], ["O", 0.7141, 0.6413, 0.6316], ["N", 0.2333, 0.6255, 0.529], ["O", 0.9348, 0.3266, 0.9886], ["La", 0.4358, 0.3758, 0.8596], ["O", 0.2461, 0.6456, 0.2489], ["N", 0.1849, 0.7023, 0.0074], ["O", 0.5071, 0.4596, 0.3082], ["O", 0.8464, 0.836, 0.7267], ["O", 0.8061, 0.1108, 0.7719], ["O", 0.5358, 0.6755, 0.2177], ["O", 0.536, 0.2733, 0.487], ["Al", 0.9624, 0.9013, 0.4323], ["Al", 0.1947, 0.0926, 0.0138], ["Al", 0.1742, 0.9236, 0.8181], ["Al", 0.2323, 0.5822, 0.1017], ["N", 0.1198, 0.1844, 0.6721], ["O", 0.7485, 0.2146, 0.5506], ["O", 0.9547, 0.8079, 0.0587], ["O", 0.8287, 0.1373, 0.139], ["N", 0.3805, 0.8223, 0.1365], ["O", 0.6609, 0.0486, 0.943], ["O", 0.121, 0.4534, 0.3574], ["Al", 0.049, 0.3086, 0.6082], ["Al", 0.399, 0.2018, 0.1406], ["O", 0.4299, 0.7197, 0.6473], ["O", 0.2813, 0.0087, 0.7515], ["Al", 0.3805, 0.6495, 0.7748], ["Al", 0.3202, 0.9992, 0.4563], ["Al", 0.7993, 0.3453, 0.5969], ["Al", 0.9074, 0.6867, 0.14], ["La", 0.1918, 0.251, 0.31], ["La", 0.6493, 0.7976, 0.3833], ["O", 0.1383, 0.4256, 0.5927], ["O", 0.1949, 0.0828, 0.4362]]}, "structure_after_r2scan": {"lattice_angstrom": [[11.449, 0.027, -0.031], [0.027, 11.42, 0.174], [-0.031, 0.174, 11.857]], "sites_fractional": [["O", 0.4859, 0.5187, 0.5449], ["Al", 0.1753, 0.7811, 0.5633], ["O", 0.3126, 0.3887, 0.4362], ["O", 0.4265, 0.0619, 0.5381], ["Al", 0.6319, 0.5479, 0.2628], ["O", 0.0122, 0.2304, 0.4763], ["Al", 0.6596, 0.2069, 0.4231], ["La", 0.4532, 0.9098, 0.6899], ["O", 0.6916, 0.4191, 0.6678], ["Al", 0.4654, 0.4293, 0.1637], ["O", 0.5814, 0.7622, 0.9935], ["O", 0.5358, 0.1493, 0.1773], ["N", 0.9957, 0.967, 0.5719], ["La", 0.7615, 0.8752, 0.9499], ["O", 0.8913, 0.5459, 0.0829], ["O", 0.0521, 0.1375, 0.0391], ["O", 0.4271, 0.709, 0.3906], ["O", 0.7236, 0.6059, 0.3635], ["Al", 0.5914, 0.5364, 0.6585], ["Al", 0.799, 0.0943, 0.285], ["O", 0.637, 0.8712, 0.5758], ["O", 0.6134, 0.269, 0.8692], ["O", 0.0218, 0.5552, 0.8872], ["O", 0.4567, 0.3224, 0.0429], ["O", 0.3799, 0.7722, 0.8587], ["Al", 0.462, 0.4071, 0.4433], ["Al", 0.0314, 0.4845, 0.2367], ["La", 0.6693, 0.2566, 0.0567], ["Al", 0.991, 0.8787, 0.7063], ["Al", 0.3026, 0.9471, 0.192], ["O", 0.7578, 0.7144, 0.1226], ["Al", 0.1446, 0.653, 0.8624], ["N", 0.661, 0.0562, 0.3727], ["Al", 0.0866, 0.0965, 0.543], ["Al", 0.2019, 0.4843, 0.4691], ["O", 0.1185, 0.4807, 0.1081], ["N", 0.284, 0.1009, 0.1391], ["Al", 0.7354, 0.5744, 0.0573], ["O", 0.026, 0.9739, 0.8177], ["Al", 0.1507, 0.5585, 0.6622], ["N", 0.9955, 0.6476, 0.2585], ["N", 0.5148, 0.5572, 0.7992], ["O", 0.3952, 0.9817, 0.3176], ["Al", 0.4822, 0.1795, 0.6067], ["O", 0.3602, 0.3208, 0.2255], ["Al", 0.9976, 0.4687, 0.0087], ["O", 0.9162, 0.0181, 0.3448], ["Al", 0.9558, 0.2286, 0.1126], ["N", 0.2084, 0.9339, 0.9718], ["Al", 0.546, 0.798, 0.1272], ["Al", 0.3191, 0.8062, 0.9903], ["O", 0.6098, 0.9077, 0.2051], ["O", 0.8628, 0.4096, 0.4738], ["O", 0.777, 0.2469, 0.3314], ["N", 0.129, 0.7865, 0.7313], ["Al", 0.3923, 0.683, 0.2449], ["Al", 0.2546, 0.1599, 0.7465], ["O", 0.7323, 0.6081, 0.9105], ["O", 0.9979, 0.5978, 0.6418], ["O", 0.377, 0.5548, 0.132], ["O", 0.6279, 0.8004, 0.7925], ["O", 0.8385, 0.812, 0.4531], ["Al", 0.5921, 0.6736, 0.8759], ["La", 0.8581, 0.5352, 0.7643], ["O", 0.5786, 0.0977, 0.6982], ["N", 0.2463, 0.5579, 0.7877], ["O", 0.1558, 0.8698, 0.2041], ["La", 0.7776, 0.0212, 0.5862], ["La", 0.9816, 0.1735, 0.838], ["O", 0.3801, 0.2421, 0.6988], ["Al", 0.3876, 0.6504, 0.52], ["Al", 0.1199, 0.7428, 0.2934], ["Al", 0.6629, 0.134, 0.8177], ["N", 0.9896, 0.322, 0.2362], ["N", 0.6377, 0.4685, 0.1272], ["O", 0.2338, 0.1923, 0.8909], ["La", 0.9057, 0.6153, 0.4524], ["O", 0.082, 0.7977, 0.4295], ["O", 0.2897, 0.8751, 0.533], ["Al", 0.9134, 0.3059, 0.3747], ["Al", 0.7112, 0.78, 0.6732], ["O", 0.9195, 0.3383, 0.688], ["Al", 0.1082, 0.8399, 0.058], ["Al", 0.5447, 0.028, 0.2707], ["O", 0.7111, 0.6366, 0.6335], ["N", 0.2276, 0.6264, 0.5345], ["O", 0.9297, 0.3312, 0.9909], ["La", 0.4273, 0.3672, 0.8516], ["O", 0.2369, 0.6508, 0.256], ["N", 0.1888, 0.7028, 0.0063], ["O", 0.5189, 0.4548, 0.3138], ["O", 0.8459, 0.8302, 0.7251], ["O", 0.8061, 0.1099, 0.7675], ["O", 0.5501, 0.6776, 0.2242], ["O", 0.5321, 0.2728, 0.4866], ["Al", 0.9613, 0.9034, 0.4349], ["Al", 0.1985, 0.0959, 0.0091], ["Al", 0.1753, 0.9216, 0.8183], ["Al", 0.2281, 0.5908, 0.1141], ["N", 0.1162, 0.1802, 0.672], ["O", 0.7439, 0.213, 0.5471], ["O", 0.9584, 0.8135, 0.0522], ["O", 0.8281, 0.1415, 0.142], ["N", 0.385, 0.8192, 0.1343], ["O", 0.6681, 0.0447, 0.9422], ["O", 0.0967, 0.4598, 0.3694], ["Al", 0.0458, 0.3071, 0.6061], ["Al", 0.3991, 0.2072, 0.1364], ["O", 0.4281, 0.7137, 0.6451], ["O", 0.2821, 0.0077, 0.7501], ["Al", 0.3783, 0.6452, 0.7727], ["Al", 0.3246, 0.9988, 0.4523], ["Al", 0.7951, 0.3433, 0.5948], ["Al", 0.9078, 0.6949, 0.1383], ["La", 0.1941, 0.2558, 0.3111], ["La", 0.6432, 0.7955, 0.3861], ["O", 0.141, 0.4218, 0.5949], ["O", 0.1979, 0.0867, 0.4377]]}, "run_times": ["r²SCAN and HSE06 on the channel's crystal in our DFT code (8 atoms): 8 s on 16 vCPUs (Intel Xeon).", "melt and quench of the insulator on the channel with PET-MAD, 10 runs (290 atoms): 1,246 to 1,820 s each on 16 vCPUs (AMD EPYC).", "r²SCAN relaxation of the stack in our DFT code, 10 runs (386 atoms): 142 to 426 s each on 16 vCPUs (AMD EPYC, Intel Xeon).", "melt, quench and vibrations of the glass with PET-MAD, on its energy's gradient, 6 runs (118 atoms): 2,925 to 10,818 s each on 4 vCPUs (AMD EPYC).", "r²SCAN relaxation of the glass in our DFT code, 6 runs (118 atoms): 113 to 396 s each on 16 vCPUs (AMD EPYC, Intel Xeon).", "levels of the glass in our DFT code, once with HSE06 and twice with dielectric-dependent PBE0, 6 runs (118 atoms): 225 to 606 s each on 16 vCPUs (AMD EPYC, Intel Xeon)."]}